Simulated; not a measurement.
{"formula": "SiTe2", "space_group": "I-42d", "property": "phonon spectrum", "method": {"name": "harmonic phonons by finite displacements in r²SCAN+rVV10", "program": "The DFT code for the forces and phonopy 4.13 for the dynamical matrices, with our own scripts for the force constants, their interpolation and the sums", "known_error": "In our tests of r²SCAN on insulators without moments, the highest optical frequency at Γ, without any longitudinal shift, was typically 1.3% from the measured one (91 crystals) and the entropy at 298 K 1.2% (62), with nine in ten within about 6 and 4%, but one soft polar mode was 30% too low. Those tests had phonopy's usual interpolation, and not this one, which hasn't been tested against measurement. It's least sure for the softest sound waves, which it can make too stiff or too soft, and so for the displacements, above all in layers, chains or molecules."}, "notes": ["The force constants are from frozen waves at 4 distinct wavevectors, on a superlattice that is at least 12 Å across.", "The LO–TO splitting is from Born charges and ε∞ found by perturbation theory with r²SCAN.", "The optical frequencies at Γ are without the shift of the longitudinal modes.", "The sums over the modes are given whether or not the crystal survives to each temperature, and leave out anharmonicity and thermal expansion.", "An instability between the calculated wavevectors could be missed, as could a weak one to a uniform strain.", "The Debye temperature is that of a Debye spectrum with the same mean frequency, and can lie far from the usual one, which rests on the sound waves.", "Wavevectors q are in the reciprocal axes of the conventional cell.", "The values leave out spin–orbit coupling.", "The remaining notes are on the crystal's structure and ground state.", "Without spin–orbit coupling, a narrow gap in r²SCAN+rVV10 of a compound of Sb, Te, Hg or Tl can be too wide as well as too narrow.", "With spin–orbit coupling a gap in r²SCAN+rVV10 is usually too narrow, so it needn't be nearer the real one than the gap without."], "structure": {"cell": {"a": 6.337, "c": 9.912}, "sites": [["Si", "4a", 0, 0, 0], ["Te", "8d", 0.2403, 0.25, 0.125]], "relaxed_in": "r²SCAN+rVV10", "starting_structure": "a calculated one from the Open Quantum Materials Database"}, "values": {"has_imaginary_modes": false, "highest_frequency_cm-1": 415, "optical_frequencies_at_gamma_cm-1": [50, 50, 73, 91, 95, 95, 126, 132, 152, 291, 334, 339, 339, 380, 380], "highest_longitudinal_frequency_at_gamma_cm-1": 387, "frequencies_at_zone_boundary_cm-1": {"q = (1/2, 0, 1/2)": [29, 36, 51, 51, 56, 70, 77, 90, 92, 116, 140, 151, 300, 325, 334, 369, 379, 399], "q = (0, 0, 1)": [43, 43, 64, 64, 68, 68, 76, 76, 91, 91, 148, 148, 320, 320, 327, 327, 415, 415], "q = (1/2, 1/2, 0)": [45, 45, 47, 47, 60, 60, 78, 78, 112, 112, 147, 147, 309, 309, 368, 368, 383, 383]}, "dispersion_cm-1": {"(ζ, 0, 0)": {"ζ = 0": [0, 0, 0, 50, 52, 73, 91, 95, 95, 126, 132, 152, 291, 334, 339, 356, 380, 387], "ζ = 1/4*": [23, 28, 34, 49, 52, 66, 83, 91, 100, 123, 135, 152, 293, 331, 338, 363, 378, 391], "ζ = 1/2*": [36, 47, 47, 50, 56, 58, 79, 84, 99, 114, 141, 151, 300, 324, 335, 367, 381, 400], "ζ = 3/4*": [43, 45, 54, 58, 63, 67, 75, 81, 94, 102, 146, 149, 311, 321, 330, 344, 404, 410], "ζ = 1": [43, 43, 64, 64, 68, 68, 76, 76, 91, 91, 148, 148, 320, 320, 327, 327, 415, 415]}, "(ζ, ζ, 0)": {"ζ = 0": [0, 0, 0, 50, 52, 73, 91, 95, 95, 126, 132, 152, 291, 334, 339, 356, 380, 387], "ζ = 1/8*": [19, 21, 24, 50, 52, 70, 84, 94, 99, 125, 134, 152, 292, 330, 343, 358, 381, 386], "ζ = 1/4*": [35, 38, 41, 49, 54, 62, 75, 91, 102, 121, 138, 152, 296, 323, 351, 364, 384, 384], "ζ = 3/8*": [44, 44, 46, 51, 53, 66, 68, 86, 106, 117, 142, 150, 302, 316, 360, 370, 381, 385], "ζ = 1/2": [45, 45, 47, 47, 60, 60, 78, 78, 112, 112, 147, 147, 309, 309, 368, 368, 383, 383]}, "(0, 0, ζ)": {"ζ = 0": [0, 0, 0, 50, 50, 73, 94, 95, 95, 126, 132, 152, 310, 334, 339, 339, 380, 380], "ζ = 1/4*": [19, 19, 23, 50, 50, 72, 92, 93, 93, 123, 134, 152, 310, 333, 337, 337, 386, 386], "ζ = 1/2*": [35, 35, 45, 51, 51, 71, 86, 88, 88, 114, 139, 152, 312, 329, 332, 332, 398, 398], "ζ = 3/4*": [42, 42, 57, 57, 62, 69, 81, 81, 84, 103, 144, 151, 315, 325, 329, 329, 410, 410], "ζ = 1": [43, 43, 64, 64, 68, 68, 76, 76, 91, 91, 148, 148, 320, 320, 327, 327, 415, 415]}}, "density_of_states": {"bin_width_cm-1": 25, "percent_of_modes": [1, 16, 19, 12, 8, 7, 4, 0, 0, 0, 0, 1, 8, 6, 6, 9, 2]}, "mean_frequency_cm-1": 171, "mean_frequency_by_element_cm-1": {"Si": 320, "Te": 96}, "debye_temperature_of_the_mean_frequency_K": 328, "widest_gap_cm-1": 139, "branch_groups": [{"branches": 12, "range_cm-1": [0, 152], "kinetic_energy_percent": {"Te": 94}}, {"branches": 6, "range_cm-1": [291, 415], "kinetic_energy_percent": {"Si": 88, "Te": 12}}], "zero_point_energy_meV_per_atom": 31.7, "vibrational_free_energy_meV_per_atom": {"50 K": 30, "100 K": 23, "200 K": -2, "298 K": -37, "600 K": -189, "1000 K": -449}, "vibrational_entropy_J_per_K_mol_atoms": {"50 K": 8.1, "100 K": 17.4, "200 K": 30.4, "298 K": 39.2, "600 K": 55.9, "1000 K": 68.5}, "isochoric_heat_capacity_J_per_K_mol_atoms": {"50 K": 10.9, "100 K": 16.1, "200 K": 21.1, "298 K": 23.0, "600 K": 24.4, "1000 K": 24.7}, "isochoric_specific_heat_at_298_K_J_per_g_K": 0.243, "mean_on_site_force_constant_N_per_m": {"Si": 184, "Te": 109}, "rms_displacement_along_one_axis_at_298_K_Å": {"Si": 0.114, "Te": 0.127}, "rms_displacement_along_one_axis_at_0_K_Å": {"Si": 0.052, "Te": 0.044}, "rms_displacement_by_axis_at_298_K_Å": {"Si": {"c": 0.111, "perpendicular to c": 0.115}, "Te": {"c": 0.137, "perpendicular to c": 0.122}}}, "ground_state": {"method": "r²SCAN+rVV10", "program": "dft", "energy_above_hull_meV_per_atom": 3, "magnetic_order": "none"}, "notes_on_the_results": {"notes": ["For the interpolation, each force constant, apart from the dipoles' part, which is summed by Ewald's method, is shared among its pair's periodic images, with weights that fall as the seventh power of their distance, and the shares are then adjusted to meet Born and Huang's conditions of rotational invariance and zero stress. That leaves the modes at the superlattice's own wavevectors as they were calculated.", "The zone's boundary is listed only where a wave doubles the cell. The softest mode there has 91% of its kinetic energy on Te. Te moves furthest.", "The dispersion's lines are in the reciprocal axes of the conventional cell, and run from Γ up to the wave that doubles the primitive cell. A point with * is interpolated, which is least sure for the lowest branches, and can make a real mode imaginary, or an imaginary one real. At ζ = 0 the longitudinal modes have their shift for that direction."]}, "run_times": {"this_property": ["r²SCAN+rVV10 single point, 7 runs (6 atoms, 128 k-points): 14 to 24 s each on 4 vCPUs (AMD EPYC), summing to 2.6 min.", "r²SCAN+rVV10 single point, 17 runs (12 atoms, 64 k-points): 10 to 19 s each on 16 vCPUs (AMD EPYC), summing to 4.0 min.", "r²SCAN DFPT permittivity and Born charges with their ground state (6 atoms, 75 k-points, further k-points of its own for the field's response): 46 s on 4 vCPUs (AMD EPYC).", "phonopy, phonon spectrum and thermal properties from given force constants (6 atoms): 2 s on 4 vCPUs (Intel Xeon).", "phonopy, phonon spectrum and thermal properties from given force constants (6 atoms): 4 s on 1 vCPU (Intel Xeon).", "phonopy, phonon density of states from given force constants (6 atoms): 2 s on 1 vCPU (Intel Xeon).", "phonopy, phonon dispersion from given force constants (6 atoms): 1 s on 1 vCPU (Intel Xeon).", "Together these used 77 vCPU-minutes."]}}